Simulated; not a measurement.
{"formula": "TbPd2Si2", "space_group": "I4/mmm", "property": "surface energy and work function", "of": {"face": "(0 0 1)", "terminations": ["Tb, with Si at 1.16 Å beneath it as cut", "Si, with 2 Pd at 1.31 Å beneath it as cut"]}, "method": {"name": "r²SCAN on a slab", "program": "our DFT code", "known_error": "In our r²SCAN tests, work functions were 0.2 eV too low on average and up to 0.7 (37 faces of 16 crystals), and five elements' mean surface energies within 21% of measurement; compounds' are untested."}, "notes": ["The surface stress is rough: in our test on one face of a metal, it went from 0.8 to 1.9 N/m with the mesh and the thickness.", "The cut breaks 23.3 Tb–Pd (3.23 Å), 23.3 Tb–Si (3.15 Å) and 5.8 Si–Si (2.32 Å) bonds per nm², for the two new faces together.", "The slab's two sides differ, so its energy and stress are their means, and any pair of numbers is in the order of the terminations.", "The slab is bare and stoichiometric. A learned potential (PET-OMat) chose its cut and starting positions, from which r²SCAN relaxed it, with its middle held. A reconstruction may have been missed, and no other thickness was tried.", "The remaining notes are on the crystal's structure and ground state.", "Tb is calculated as trivalent, with its 4f electrons held in the core, so their moment and levels are left out. Its PAW file is pslibrary's, regenerated with an added f projector that was set by agreement with VASP."], "structure": {"cell": {"a": 4.141, "c": 9.904}, "sites": [["Tb", "2a", 0, 0, 0], ["Pd", "4d", 0, 0.5, 0.25], ["Si", "4e", 0, 0, 0.3827]], "relaxed_in": "r²SCAN", "starting_structure": "a measured one from the Crystallography Open Database", "slab": {"atoms": 15, "thickness_A": 14.9, "surface_cell": {"a": 4.14, "b": 4.14, "gamma": 90.0}}}, "values": {"mean_surface_energy_J_per_m2": 1.79, "work_function_eV": [2.86, 4.61], "mean_tensile_surface_stress_averaged_over_directions_N_per_m": 0.2, "outer_atoms_move_out_from_slab_middle_A": [{"Tb": -0.3}, {"Si": -0.16}]}, "ground_state": {"method": "r²SCAN", "program": "our DFT code", "energy_above_hull_meV_per_atom": 0, "magnetic_order_without_4f_moments": "none"}, "notes_on_the_results": {"notes": ["Another cut of this face gives 1.64 J/m², as the mean of its two sides.", "Another cut of this face gives 1.85 J/m²."]}, "run_times": {"this_property": ["The learned potential PET-OMat, first guess at the structure, which DFT may not use (5 atoms): 8 s on 4 vCPUs (Intel Xeon).", "The learned potential PET-OMat, screening and relaxations of candidate slabs, 4 runs (at most 112 atoms): from 30 s (1 face) to 2.4 min (12 faces) on 16 vCPUs (AMD EPYC), summing to 4.4 min.", "Our DFT code, r²SCAN relaxation in a fixed cell, 6 runs (cell with vacuum): from 17 s (15 atoms, 81 k-points, 5 steps) to 56 s (30 atoms, 45 k-points, 6 steps) on 16 vCPUs (AMD EPYC), summing to 4.5 min.", "Our DFT code, r²SCAN single point, 8 runs: from 20 s (10 atoms, 1,400 k-points) to 91 s (30 atoms, 98 k-points, cell with vacuum) on 16 vCPUs (AMD EPYC), summing to 7.1 min.", "Our DFT code, r²SCAN single point, 4 runs: from 16 s (5 atoms, 14×14×14 k-mesh) to 61 s (5 atoms, 2,548 k-points) on 4 vCPUs (AMD EPYC), summing to 2.7 min.", "Together these used 4.5 vCPU-hours.", "These runs were for 6 cuts of its faces together."]}}